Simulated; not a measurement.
{"formula": "Mn2CoGa", "space_group": "Imm2", "property": "surface energy and work function", "of": {"face": "(0 1 1)", "terminations": ["half a plane of Mn, with Mn at 0.93 Å and Co at 1.84 Å beneath it as cut", "half a plane of Mn, with Ga at 0.95 Å beneath it as cut"]}, "method": {"name": "r²SCAN on a slab", "program": "dft", "known_error": "In our r²SCAN tests on four faces of Fe and Ni, work functions were 0.25 to 1.0 eV too low, and Fe's mean surface energy matched measurement; other magnets' are untested."}, "notes": ["The slab was started in the crystal's magnetic order, and no other was tried at the face.", "The surface stress is rough: in our test on one face of a metal, it went from 0.8 to 1.9 N/m with the mesh and the thickness.", "The moments are sizes, for each element's outermost atoms, however deep those lie. Each is within a sphere whose radius is about 0.4 of its atom's shortest bond, so a change in that bond at the face changes the value by that alone.", "The cut leaves half of one plane on each side, and a face that ends in a whole plane can have very different values.", "The cut breaks 28.1 Mn–Ga (2.59 to 2.84 Å), 21.1 Mn–Co (2.59 to 2.92 Å), 14.1 Mn–Mn (2.58 to 2.87 Å) and 7.0 Co–Ga (2.94 Å) bonds per nm², for the two new faces together.", "The slab's two sides differ, so its energy and stress are their means, and any pair of numbers is in the order of the terminations.", "The slab is bare and stoichiometric. A learned potential (PET-OMat) chose its cut and starting positions, from which r²SCAN relaxed it, with its middle held. A reconstruction may have been missed, and no other thickness was tried.", "The remaining notes are on the crystal's structure and ground state.", "r²SCAN puts the magnetic metals Cr, Fe and Co too low in energy beside many of their compounds, so one that has been made can seem unstable, most of all where that element is among its competing phases.", "r²SCAN can give a metal moments that are too large, or that the real one lacks, and can choose the wrong order.", "r²SCAN's large moments on Mn made several metals' volumes over 5% too large in our tests."], "caution": "The crystal's structure or ground state is in some doubt; see the notes after the results.", "structure": {"cell": {"a": 3.131, "b": 4.134, "c": 8.096}, "sites": [["Mn", "2a", 0, 0, 0], ["Mn", "2b", 0, 0.5, 0.2465], ["Co", "2a", 0, 0, 0.5008], ["Ga", "2b", 0, 0.5, 0.759]], "relaxed_in": "r²SCAN", "starting_structure": "a calculated one from the Materials Project", "slab": {"atoms": 24, "thickness_A": 11.0, "surface_cell": {"a": 3.13, "b": 9.09, "gamma": 90.0}}}, "values": {"mean_surface_energy_J_per_m2": 1.91, "work_function_eV": [3.84, 4.02], "mean_tensile_surface_stress_averaged_over_directions_N_per_m": 1.9, "outer_atoms_move_out_from_slab_middle_A": [{"Mn": -0.08}, {"Mn": -0.12}], "moment_within_spheres_of_topmost_atoms_μB": [{"Mn": 4.03, "Co": 1.64}, {"Mn": 4.01, "Co": 1.71}], "their_moment_within_spheres_in_the_crystal_μB": [{"Mn": 3.53, "Co": 1.7}, {"Mn": 3.53, "Co": 1.7}]}, "ground_state": {"method": "r²SCAN", "program": "dft", "energy_above_hull_meV_per_atom": 40, "magnetic_order": "antiferromagnetic"}, "notes_on_the_results": {"notes": ["Another cut of this face gives 1.97 J/m², as the mean of its two sides.", "The remaining notes are on the crystal's structure and ground state.", "The crystal's relaxation began in space group F-43m with 4 atoms in the primitive cell, and didn't keep that symmetry.", "The crystal lies 40 meV per atom above another structure of this formula, one from our own calculations in space group Cmcm.", "Against the structure on which the magnetic orders were first compared, the lowest one's relaxation strains the crystal by up to 35.4% and shifts atoms by up to 0.05 Å."]}, "run_times": {"this_property": ["The learned potential PET-OMat, first guess at the structure, which DFT may not use (8 atoms): 8 s on 4 vCPUs (Intel Xeon).", "The learned potential PET-OMat, screening and relaxations of candidate slabs, 3 runs (at most 96 atoms): from 33 s (1 face) to 94 s (13 faces) on 16 vCPUs (AMD EPYC), summing to 3.0 min.", "r²SCAN relaxation in a fixed cell, 5 runs (spin-polarised, cell with vacuum): from 2.6 min (16 atoms, 108 k-points, 4 steps) to 3.2 h (64 atoms, 25 k-points, 5 steps) on 16 vCPUs (AMD EPYC), summing to 3.9 h.", "r²SCAN single point, 8 runs (spin-polarised): from 57 s (8 atoms, 1,944 k-points) to 10 min (32 atoms, 98 k-points, cell with vacuum) on 16 vCPUs, summing to 36 min.", "r²SCAN single point (64 atoms, 49 k-points, spin-polarised, cell with vacuum): 36 min on 32 vCPUs (AMD EPYC).", "Together these used 92 vCPU-hours.", "These runs were for 5 cuts of its faces together."]}}